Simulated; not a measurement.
{"formula": "Sr2GdSbO6", "space_group": "P2_1/c", "property": "phonon spectrum", "method": {"name": "harmonic phonons by finite displacements in r²SCAN", "program": "The DFT code for the forces and phonopy 4.13 for the interpolation, with our own scripts for the force constants and sums", "known_error": "In our tests of r²SCAN on magnetic insulators, mostly with a U, the highest optical frequency at Γ, without any longitudinal shift, was typically 1% from the measured one and at worst 35% (17 crystals), and the entropy, which lacks the spins' part, up to 22% too low (4)."}, "notes": ["The force constants are from frozen waves at 8 distinct wavevectors, on a superlattice that is at least 11 Å across.", "The LO–TO splitting is from Born charges and ε∞ found by perturbation theory with PBEsol, on the crystal as relaxed in PBEsol, so the longitudinal modes and the highest frequency are less sure than the rest.", "The sums over the modes are given whether or not the crystal survives to each temperature, and leave out anharmonicity, thermal expansion and the spins' part.", "An instability between the calculated wavevectors could be missed, as could a weak one to a uniform strain.", "The Debye temperature is that of a Debye spectrum with the same mean frequency, and can lie far from the usual one, which rests on the sound waves.", "The dispersion's lines are in the reciprocal axes of the conventional cell, and run from Γ up to the wave that doubles the primitive cell. A point with * is interpolated, which is least sure for the lowest branches, and can make a real mode imaginary. At ζ = 0 the longitudinal modes have their shift for that direction.", "Wavevectors q are in the reciprocal axes of the conventional cell.", "The values leave out spin–orbit coupling.", "The remaining notes are on the crystal's structure and ground state.", "The gap in r²SCAN is typically 20 to 30% too narrow, by our tests.", "r²SCAN can choose the wrong magnetic order, or give one to a crystal that really has none."], "caution": "The crystal's structure or ground state is in some doubt; see the notes after the results.", "structure": {"cell": {"a": 5.841, "b": 5.915, "c": 10.124, "beta": 124.95}, "sites": [["Sr", "4e", 0.2594, 0.0367, 0.7504], ["Gd", "2a", 0, 0, 0], ["Sb", "2d", 0.5, 0, 0.5], ["O", "4e", 0.1863, 0.0241, 0.2674], ["O", "4e", 0.27, 0.6962, 0.0414], ["O", "4e", 0.3525, 0.2275, 0.0449]], "relaxed_in": "r²SCAN", "starting_structure": "a calculated one from the Open Quantum Materials Database"}, "values": {"has_imaginary_modes": false, "highest_frequency_cm-1": 729, "optical_frequencies_at_gamma_cm-1": [86, 90, 100, 103, 110, 112, 114, 121, 124, 127, 131, 140, 144, 145, 146, 150, 162, 173, 176, 185, 186, 194, 199, 206, 208, 247, 253, 255, 256, 269, 272, 301, 323, 328, 340, 342, 352, 366, 371, 382, 393, 401, 405, 434, 449, 549, 553, 554, 580, 581, 585, 591, 595, 598, 683, 717, 729], "frequencies_at_zone_boundary_cm-1": {"q = (0, 0, 1/2)": [58, 58, 62, 62, 101, 101, 109, 109, 114, 114, 119, 119, 127, 127, 139, 139, 151, 151, 160, 160, 176, 176, 192, 192, 203, 203, 208, 208, 244, 244, 263, 263, 269, 269, 313, 313, 333, 333, 357, 357, 382, 382, 396, 396, 419, 419, 440, 440, 551, 551, 559, 559, 583, 583, 596, 596, 697, 697, 724, 724], "q = (1/2, 0, 0)": [63, 68, 76, 87, 89, 95, 98, 101, 105, 108, 115, 123, 133, 142, 147, 151, 159, 162, 170, 174, 174, 181, 184, 185, 193, 194, 199, 205, 240, 245, 245, 246, 290, 291, 314, 326, 343, 351, 356, 357, 362, 366, 380, 390, 433, 434, 453, 455, 520, 523, 526, 529, 599, 604, 608, 609, 711, 712, 721, 722], "q = (0, 1/2, 1/2)": [66, 66, 83, 83, 91, 91, 98, 98, 100, 100, 125, 125, 143, 143, 164, 164, 165, 165, 175, 175, 179, 179, 184, 184, 192, 192, 199, 199, 238, 238, 262, 262, 286, 286, 321, 321, 352, 352, 365, 365, 369, 369, 383, 383, 424, 424, 439, 439, 523, 523, 530, 530, 602, 602, 611, 611, 710, 710, 723, 723], "q = (1/2, 1/2, 1/2)": [68, 68, 79, 79, 94, 94, 105, 105, 106, 106, 114, 114, 127, 127, 131, 131, 140, 140, 180, 180, 181, 181, 189, 189, 199, 199, 207, 207, 254, 254, 265, 265, 284, 284, 314, 314, 340, 340, 364, 364, 371, 371, 379, 379, 434, 434, 452, 452, 554, 554, 580, 580, 588, 588, 592, 592, 684, 684, 717, 717], "q = (1/2, 1/2, 0)": [75, 75, 84, 84, 94, 94, 99, 99, 103, 103, 115, 115, 130, 130, 133, 133, 165, 165, 173, 173, 181, 181, 182, 182, 202, 202, 206, 206, 243, 243, 278, 278, 288, 288, 316, 316, 341, 341, 356, 356, 373, 373, 379, 379, 440, 440, 445, 445, 536, 536, 581, 581, 587, 587, 593, 593, 701, 701, 712, 712], "q = (1/2, 0, 1/2)": [76, 76, 78, 78, 92, 92, 97, 97, 110, 110, 119, 119, 132, 132, 146, 146, 154, 154, 169, 169, 179, 179, 181, 181, 199, 199, 202, 202, 241, 241, 265, 265, 276, 276, 320, 320, 343, 343, 356, 356, 364, 364, 386, 386, 436, 436, 453, 453, 522, 522, 560, 560, 587, 587, 604, 604, 707, 707, 719, 719], "q = (0, 1/2, 0)": [78, 78, 84, 84, 90, 90, 99, 99, 106, 106, 119, 119, 129, 129, 156, 156, 158, 158, 171, 171, 180, 180, 185, 185, 195, 195, 212, 212, 240, 240, 260, 260, 291, 291, 316, 316, 338, 338, 364, 364, 380, 380, 388, 388, 419, 419, 440, 440, 530, 530, 558, 558, 587, 587, 608, 608, 707, 707, 719, 719]}, "dispersion_cm-1": {"(ζ, 0, 0)": {"ζ = 0": [0, 0, 0, 86, 91, 100, 103, 111, 112, 114, 121, 124, 127, 136, 140, 144, 146, 150, 151, 162, 173, 176, 186, 194, 197, 206, 208, 233, 247, 253, 255, 256, 270, 274, 301, 324, 328, 340, 345, 366, 370, 383, 393, 401, 405, 434, 442, 449, 549, 553, 554, 580, 581, 585, 595, 595, 683, 691, 717, 729], "ζ = 1/4*": [55, 59, 73, 81, 91, 94, 102, 106, 113, 116, 120, 124, 127, 132, 138, 144, 145, 159, 162, 162, 168, 180, 180, 188, 196, 201, 211, 225, 241, 248, 248, 263, 276, 283, 314, 321, 331, 341, 348, 360, 370, 376, 383, 396, 419, 439, 450, 450, 534, 535, 542, 553, 591, 597, 599, 601, 699, 704, 716, 728], "ζ = 1/2": [63, 68, 76, 87, 89, 95, 98, 101, 105, 108, 115, 123, 133, 142, 147, 151, 159, 162, 170, 174, 174, 181, 184, 185, 193, 194, 199, 205, 240, 245, 245, 246, 290, 291, 314, 326, 343, 351, 356, 357, 362, 366, 380, 390, 433, 434, 453, 455, 520, 523, 526, 529, 599, 604, 608, 609, 711, 712, 721, 722]}, "(0, ζ, 0)": {"ζ = 0": [0, 0, 0, 86, 90, 102, 103, 110, 112, 114, 122, 124, 127, 131, 140, 145, 146, 150, 152, 162, 173, 183, 185, 186, 199, 206, 208, 229, 249, 253, 256, 256, 269, 272, 306, 323, 340, 342, 352, 366, 371, 381, 393, 401, 405, 416, 434, 453, 549, 553, 554, 580, 582, 591, 593, 598, 683, 691, 717, 729], "ζ = 1/4*": [46, 50, 76, 85, 93, 97, 101, 107, 114, 115, 118, 124, 126, 129, 131, 140, 153, 156, 167, 169, 172, 182, 183, 192, 196, 200, 207, 226, 244, 247, 253, 270, 270, 286, 310, 318, 339, 342, 354, 366, 375, 376, 396, 400, 402, 420, 438, 447, 540, 540, 552, 572, 584, 590, 602, 604, 697, 697, 715, 728], "ζ = 1/2": [78, 78, 84, 84, 90, 90, 99, 99, 106, 106, 119, 119, 129, 129, 156, 156, 158, 158, 171, 171, 180, 180, 185, 185, 195, 195, 212, 212, 240, 240, 260, 260, 291, 291, 316, 316, 338, 338, 364, 364, 380, 380, 388, 388, 419, 419, 440, 440, 530, 530, 558, 558, 587, 587, 608, 608, 707, 707, 719, 719]}, "(0, 0, ζ)": {"ζ = 0": [0, 0, 0, 86, 90, 100, 103, 112, 114, 115, 121, 124, 127, 140, 143, 144, 145, 146, 150, 162, 173, 176, 185, 194, 199, 206, 208, 232, 247, 253, 255, 256, 270, 276, 301, 323, 328, 340, 352, 366, 370, 383, 393, 401, 405, 430, 434, 449, 549, 553, 554, 581, 582, 585, 595, 598, 683, 690, 717, 729], "ζ = 1/4*": [31, 33, 62, 78, 82, 100, 105, 106, 112, 117, 123, 124, 132, 137, 141, 143, 143, 149, 153, 165, 167, 180, 188, 194, 196, 206, 208, 224, 246, 249, 255, 262, 268, 274, 305, 321, 330, 337, 353, 362, 374, 386, 392, 402, 407, 430, 432, 447, 549, 552, 555, 572, 582, 584, 595, 598, 691, 694, 719, 728], "ζ = 1/2": [58, 58, 62, 62, 101, 101, 109, 109, 114, 114, 119, 119, 127, 127, 139, 139, 151, 151, 160, 160, 176, 176, 192, 192, 203, 203, 208, 208, 244, 244, 263, 263, 269, 269, 313, 313, 333, 333, 357, 357, 382, 382, 396, 396, 419, 419, 440, 440, 551, 551, 559, 559, 583, 583, 596, 596, 697, 697, 724, 724]}}, "density_of_states": {"bin_width_cm-1": 40, "percent_of_modes": [0, 4, 14, 11, 13, 5, 7, 5, 6, 8, 4, 3, 0, 5, 6, 2, 0, 5, 1]}, "mean_frequency_cm-1": 303, "mean_frequency_by_element_cm-1": {"Sr": 129, "Gd": 150, "Sb": 247, "O": 395}, "debye_temperature_of_the_mean_frequency_K": 581, "widest_gap_cm-1": 71, "branch_groups": [{"branches": 34, "range_cm-1": [0, 295], "kinetic_energy_percent": {"O": 36, "Sr": 35, "Gd": 17, "Sb": 12}}, {"branches": 14, "range_cm-1": [301, 455], "kinetic_energy_percent": {"O": 86, "Sb": 12}}, {"branches": 8, "range_cm-1": [520, 612], "kinetic_energy_percent": {"O": 97}}, {"branches": 4, "range_cm-1": [683, 729], "kinetic_energy_percent": {"O": 96}}], "zero_point_energy_meV_per_atom": 56.3, "vibrational_free_energy_meV_per_atom": {"50 K": 56, "100 K": 54, "200 K": 42, "298 K": 22, "600 K": -78, "1000 K": -268}, "vibrational_entropy_J_per_K_mol_atoms": {"50 K": 1.8, "100 K": 6.7, "200 K": 16.1, "298 K": 23.5, "600 K": 39.0, "1000 K": 51.3}, "isochoric_heat_capacity_J_per_K_mol_atoms": {"50 K": 4.2, "100 K": 10.1, "200 K": 17.0, "298 K": 20.3, "600 K": 23.5, "1000 K": 24.4}, "isochoric_specific_heat_at_298_K_J_per_g_K": 0.369, "mean_on_site_force_constant_N_per_m": {"Sr": 104, "Gd": 258, "Sb": 580, "O": 178}, "rms_displacement_along_one_axis_at_298_K_Å": {"Sr": 0.087, "Gd": 0.063, "Sb": 0.053, "O": 0.091}, "rms_displacement_along_one_axis_at_0_K_Å": {"Sr": 0.041, "Gd": 0.03, "Sb": 0.028, "O": 0.06}, "rms_displacement_by_axis_at_298_K_Å": {"Sr": {"a": 0.085, "b": 0.087, "c": 0.086}, "Gd": {"a": 0.063, "b": 0.062, "c": 0.064}, "Sb": {"a": 0.053, "b": 0.053, "c": 0.053}, "O": {"a": 0.089, "b": 0.092, "c": 0.091}}}, "ground_state": {"method": "r²SCAN", "program": "dft", "energy_above_hull_meV_per_atom": 0, "magnetic_order": "antiferromagnetic", "kind_of_order_is_decided_in_this_method": false}, "notes_on_the_results": {"notes": ["The optical frequencies at Γ are without the shift of the longitudinal modes, which takes none above the highest.", "The zone's boundary is listed only where a wave doubles the cell. The softest mode there has 34% of its kinetic energy on Gd, 34% on Sr, 17% on Sb and 16% on O, and moves the atoms mostly along a.", "The forces are those of its calculated antiferromagnetic order at 0 K.", "The remaining notes are on the crystal's structure and ground state.", "Learned potentials relaxed some other structures of this formula and put them higher, and DFT didn't calculate them, so one may still be lower.", "The magnetic order is undecided, since the lowest states are too close to rank with confidence.", "The gap depends on the order: in r²SCAN and on the same k-points, another state, with a net moment of 7.0 μB per formula unit, has a gap that is 0.17 eV narrower."]}, "run_times": {"this_property": ["r²SCAN single point, 145 runs (spin-polarised): from 8 s (20 atoms, 32 k-points) to 45 s (40 atoms, 16 k-points) on 16 vCPUs (AMD EPYC), summing to 64 min.", "PBEsol single point (20 atoms, 36 k-points, spin-polarised): 19 s on 4 vCPUs (AMD EPYC).", "PBEsol single point (20 atoms, 150 k-points, spin-polarised): 22 s on 16 vCPUs (AMD EPYC).", "PBEsol relaxation (20 atoms, 36 k-points, spin-polarised, 5 steps): 13 s on 16 vCPUs (AMD EPYC).", "PBEsol single point with band energies, 2 runs (20 atoms, 150 k-points, spin-polarised): 27 s (bands at 60 k-points) and 31 s (bands at 147 k-points) on 16 vCPUs (AMD EPYC).", "PBEsol DFPT permittivity and Born charges with their ground state (20 atoms, 36 k-points, further k-points of its own for the field's response, spin-polarised): 59 s on 16 vCPUs (AMD EPYC).", "phonopy, phonon spectrum and thermal properties from given force constants (20 atoms): 5 s on 4 vCPUs (AMD EPYC).", "phonopy, phonon density of states from given force constants (20 atoms): 3 s on 4 vCPUs (AMD EPYC).", "phonopy, phonon dispersion from given force constants (20 atoms): 1 s on 4 vCPUs (AMD EPYC).", "Together these used 18 vCPU-hours."]}}